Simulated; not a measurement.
{"formula": "C12H8CdN2O3S2", "space_group": "P-1", "property": "band gap under pressure", "method": {"name": "r²SCAN+rVV10, from cells of slightly less and more volume with the shape and atoms relaxed, at 0 K", "program": "dft", "known_error": "In our tests of r²SCAN on nine mostly stiff crystals without moments, the gap's dE/d ln V was on average 1.0 eV from the measured one and its dE/dP 7 meV per GPa, though a soft crystal's error per GPa can be many times that."}, "notes": ["Its molecules, chains or layers are only weakly bound to one another, so the modulus, and any slope per GPa, is rough.", "The remaining notes are on the crystal's structure and ground state.", "The gap in r²SCAN+rVV10 is typically 20 to 30% too narrow, by our tests."], "caution": "Some of these results are doubtful; see the notes after them.", "values": {"gap_slope_with_pressure_meV_per_GPa": 19.4, "gap_slope_with_log_volume_eV": -0.41, "least_direct_gap_slope_with_log_volume_eV": -0.48, "hydrostatic_bulk_modulus_GPa": 21.1}, "structure": {"cell": {"a": 6.395, "b": 9.17, "c": 10.5, "alpha": 76.35, "beta": 83.51, "gamma": 83.22}, "sites": [["N", "2i", 0.2252, 0.1801, 0.3911], ["N", "2i", 0.2383, 0.1159, 0.1491], ["H", "2i", 0.1823, 0.3307, 0.5114], ["H", "2i", 0.2013, 0.1357, 0.718], ["H", "2i", 0.2054, 0.1837, 0.9517], ["H", "2i", 0.2472, 0.919, 0.9164], ["H", "2i", 0.2602, 0.8618, 0.7064], ["H", "2i", 0.3105, 0.7059, 0.105], ["H", "2i", 0.3218, 0.6732, 0.5674], ["H", "2i", 0.3472, 0.6158, 0.3469], ["Cd", "2i", 0.1983, 0.3553, 0.1878], ["C", "2i", 0.2072, 0.2122, 0.5085], ["C", "2i", 0.2182, 0.1011, 0.6253], ["C", "2i", 0.2316, 0.0865, 0.0322], ["C", "2i", 0.2512, 0.952, 0.6184], ["C", "2i", 0.2555, 0.9394, 0.013], ["C", "2i", 0.2553, 0.0344, 0.3825], ["C", "2i", 0.2654, 0.0007, 0.2547], ["C", "2i", 0.2713, 0.9145, 0.4947], ["C", "2i", 0.2894, 0.8204, 0.1182], ["C", "2i", 0.2941, 0.8486, 0.2439], ["C", "2i", 0.3061, 0.7627, 0.4798], ["C", "2i", 0.3186, 0.731, 0.3589], ["O", "2i", 0.1755, 0.6678, 0.8937], ["O", "2i", 0.3355, 0.4111, 0.9735], ["O", "2i", 0.4847, 0.5656, 0.7718], ["S", "2i", 0.0912, 0.454, 0.7526], ["S", "2i", 0.2881, 0.5326, 0.8579]], "relaxed_in": "r²SCAN+rVV10", "starting_structure": "a measured one from the Crystallography Open Database"}, "ground_state": {"method": "r²SCAN+rVV10", "program": "dft", "energy_above_hull_meV_per_atom": 218, "band_gap_eV": 2.59, "magnetic_order": "none"}, "notes_on_the_results": {"notes": ["With 2% less and more volume (steps of 0.02 in ln V), and the shape and atoms relaxed, the pressure changes by +0.46 and −0.38 GPa, which is a bulk modulus of 21.1 GPa. Each 1% of volume changes a by 0.39%, b by 0.23% and c by 0.40%, and the angles too.", "The r²SCAN+rVV10 gap changes by +6 meV when squeezed and by −11 meV when stretched, so dE/d ln V is −0.41 eV and dE/dP is 19.4 meV per GPa. The two sides differ, so that slope is rough.", "The least direct gap changes by +8 meV when squeezed and by −11 meV when stretched, so its dE/d ln V is −0.48 eV and its dE/dP is 22.8 meV per GPa.", "A slope of under 1 eV in the volume is within the method's error, so even its sign is unsure."]}, "run_times": {"this_property": ["r²SCAN+rVV10 relaxation in a fixed cell, 11 runs (56 atoms, 72 k-points): from 30 s (1 step) to 1.7 min (9 steps) on 16 vCPUs (AMD EPYC), summing to 12 min.", "r²SCAN+rVV10 single point with band energies, 3 runs (56 atoms, 18 k-points): from 27 s to 36 s (both of those: bands at 83 k-points) on 16 vCPUs (AMD EPYC), summing to 92 s.", "Together these used 3.7 vCPU-hours."]}}